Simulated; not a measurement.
{"step": "CH3CHCH3* → CH3CCH3* + H*", "face": "C54-TiSi₂(111)", "about": "Part of a network of reactions for the thermal atomic layer deposition of TiSi2 on itself. The slab was cut from the crystal at rev-vdW-DF2's lattice (a = 4.805, b = 8.267, c = 8.541 Å), and is 6.9 Å thick, with its lowest 42% of atoms held and Si outermost. In rev-vdW-DF2 it had the lowest surface energy of 26 endings of 9 low-index faces that aren't polar, each in its smallest cell, at chemical potentials midway between those of the film's equilibria with its two neighbouring solids. In rev-vdW-DF2's tests of this slab with Cl, CO and an adatom, a finer k-mesh than the energies' moved an energy of adsorption by up to 0.01 eV (1.1%), a wider cell (where the site was the same) by 0.006 eV (0.5%), and more held layers by 0.04 eV (3.5%), where the percentages are of those energies' mean size. The film is taken to be this form of the crystal, though it may grow in another, or be amorphous.", "method": "Plane-wave PAW DFT in our DFT code. rev-vdW-DF2 made the structures and vibrations, from starts that learned potentials proposed, and r²SCAN+rVV10, optB88-vdW and RPBE are single points on those structures. optB88-vdW is close kin to rev-vdW-DF2, so their agreement shows little, and RPBE has no dispersion, so it binds large fragments too weakly. A star marks what is adsorbed. Each fragment is alone in its cell on a clean face, where a film that grows is crowded and rough. Energies are electronic, with no zero-point energy unless they say so. The slab is Ti24Si48, with its lowest 30 atoms held, in a cell of 1.36 nm² by 25 Å, with a dipole correction. Its k-mesh is 2×2 shifted for structures and 3×3 for energies, which are extrapolated from a Gaussian smearing of 0.2 eV. Each energy had a search for lower electronic states. rev-vdW-DF2's also tested for a magnet, and the other methods have spin only where it found one. Wavenumbers are with the slab held still, so by the reduced mass the stretch of a bond to one of its atoms is too low, by up to about half where that atom is much the lighter. Reactants and products are each at their lowest found, and apart, from runs that aren't among those timed here. Atoms count as bonded within 1.22 times the sum of their covalent radii plus 0.1 Å, and hollows of different stacking aren't told apart.", "search": "The learned potential PET-MAD began 18 scans and 40 guesses with the bonds half made, and refined the lowest, which it also tried at 24 other places. Another learned potential climbed from 32 copies of the lowest tops. DFT tried 4 of the lowest paths, and a lower one may exist. Moves between sites and conformers are taken to be faster than the step. One calculator jumped between all these structures, which is the likely cause of any warning on its trajectory's energy.", "known_errors": ["Against 15 barriers of small molecules on Ru, Rh, Ir and NiAl, derived from measurements (three are those of functionals that match molecular beams, one of them RPBE), the mean absolute error was 0.41 eV (46% of the mean size) in rev-vdW-DF2, 0.50 (55%) in r²SCAN+rVV10, 0.35 (39%) in optB88-vdW and 0.16 (18%) in RPBE. On average rev-vdW-DF2 put the 7 from the gas 0.56 eV (77%) too low, the 5 splittings on the surface 0.29 eV (31%) too low and the 3 recombinations 0.28 eV (22%) too high. In rev-vdW-DF2, 29 differences between them of over 0.2 eV (0.87 on average) were 58% off, and 86% had the right sign. So rev-vdW-DF2 missed our pass mark (0.2 eV and 25%, with differences under 50% off and 85% right in sign). RPBE met it. Trends between faces are barely tested. No measured case had a halogen, a precursor or a large ligand, or was on Mo or a silicide.", "A random 162 steps were searched again on PET-MAD alone, about three times as hard and from another seed. In rev-vdW-DF2 its top was over 0.1 eV lower (about 14% of a typical barrier) in 24, and that much higher in 11. Only 10 of the lower ones were converged saddles that lead to the products, and those were at most 0.5 eV lower.", "As a test of the program alone, VASP made r²SCAN+rVV10 single points on the same structures for 1099 steps of smaller fragments without spin. Its barriers differed from our DFT code's by a mean 0.004 eV (0.6% of their mean size), and by at most 0.03."], "outcome": "The top is a saddle that was converged on DFT's forces, with a negative curvature along its mode. DFT relaxations from its two sides gave the structures before and after it. Those could stop at 0.05 eV/Å, so either may be a shelf and no true minimum.", "top_above_the_reactants_eV": {"rev-vdW-DF2": 0.92, "r²SCAN+rVV10": 0.96, "optB88-vdW": 0.95, "RPBE": 1.04, "range": "0.12 eV, 12% of their mean size (0.04 eV without RPBE)"}, "reaction_energy_eV": {"rev-vdW-DF2": 0.61, "r²SCAN+rVV10": 0.66, "optB88-vdW": 0.61, "RPBE": 0.8, "range": "0.19 eV, 28% of their mean size (0.05 eV without RPBE)", "signs": "agree"}, "rates": {"about": "By transition-state theory, at kT/h over the highest in free energy of the top and the two sides, with no tunnelling, diffusion or count of equivalent paths. Where two fragments meet, a constant is per site, and is to be multiplied by both coverages. The adsorbate's atoms vibrate harmonically on a rigid slab, with imaginary modes and those under 50 cm⁻¹ raised to that, which understates the entropy of what is loosely bound.", "°C": [200, 300, 400], "forward": {"rev-vdW-DF2_zero_point_change_to_the_top_eV": -0.16, "rev-vdW-DF2_prefactor_over_the_top_at_300_°C_per_s": "3.3e+12", "log10_rate_constant_per_s": {"rev-vdW-DF2": [4.3, 5.8, 6.9], "r²SCAN+rVV10": [3.9, 5.4, 6.5], "optB88-vdW": [4.0, 5.5, 6.6], "RPBE": [3.0, 4.7, 5.9], "range": [1.3, 1.1, 1.0], "range_without_RPBE": [0.4, 0.4, 0.4]}}, "backward": {"rev-vdW-DF2_zero_point_change_to_the_top_eV": -0.03, "rev-vdW-DF2_prefactor_over_the_top_at_300_°C_per_s": "6.1e+12", "log10_rate_constant_per_s": {"rev-vdW-DF2": [9.7, 10.3, 10.7], "r²SCAN+rVV10": [9.8, 10.3, 10.7], "optB88-vdW": [9.3, 10.0, 10.4], "RPBE": [10.4, 10.9, 11.2], "range": [1.1, 0.9, 0.8], "range_without_RPBE": [0.5, 0.3, 0.3]}}}, "in_rev-vdW-DF2": {"apart": {"CH3CHCH3*": "C to 1 Si", "CH3CCH3*": "C to 1 Si and 1 Ti", "H*": "H to 1 Si and 1 Ti"}, "along_the_path": {"before": {"eV_against_the_top_on_the_structures_mesh": -0.92, "parting_C5–H6_Å": 1.13, "bonded": "C to 1 Si"}, "top": {"eV_against_the_top_on_the_structures_mesh": 0.0, "parting_C5–H6_Å": 1.78, "bonded": "C to 1 Si and 1 Ti; H to 1 Si and 1 Ti"}, "after": {"eV_against_the_top_on_the_structures_mesh": -0.11, "parting_C5–H6_Å": 2.45, "bonded": "C to 1 Si and 1 Ti; H to 1 Si and 1 Ti"}}, "at_the_top": {"bonds_to_the_slab_Å": {"C5–Si(s)": [1.84], "C5–Ti(s)": [2.57], "H6–Si(s)": [1.8], "H6–Ti(s)": [1.82]}, "own_bonds_Å": {"C1–C5": 1.51, "C5–C7": 1.53}, "bader_charge_e": -1.17, "bader_charges_e": {"C1": 0.03, "C5": -0.89, "C7": 0.02}, "work_function_eV": {"clean": 4.68, "with_it": 4.42}, "d_band_centre_of_the_bonded_atoms_when_clean_eV": 1.13, "largest_move_of_a_slab_atom_Å": 0.24, "wavenumbers_cm-1": "705i 83 130 163 221 236 267 280 394 516 709 883 934 964 1018 1105 1148 1341 1360 1412 1417 1432 1438 1532 2889 2896 2938 2952 2979 2996", "structure_Å": "C1 0.00 0.00 2.20; H2 -0.49 -0.41 3.10; H3 -0.74 0.60 1.65; H4 0.79 0.68 2.55; C5 0.58 -1.14 1.39; H6 2.12 -0.84 0.54; C7 1.44 -2.07 2.24; H8 2.27 -1.51 2.71; H9 0.83 -2.49 3.06; H10 1.87 -2.91 1.67; Ti(s) 1.23 -0.19 -0.91; Si(s) -0.42 -2.01 0.11; Si(s) 3.17 -1.66 -0.67"}}, "run_times": ["a search for a fragment's poses with the learned potential PET-MAD (82 atoms): 415 s on 16 vCPUs (AMD EPYC).", "a search for a step's saddles with the learned potential PET-MAD (82 atoms): 817 s on 16 vCPUs (AMD EPYC).", "rev-vdW-DF2 search for a saddle and its ends in our DFT code, with the learned potential PET-MAD choosing the steps, 2 runs (82 atoms): 275 to 652 s each on 16 vCPUs (AMD EPYC, Intel Xeon).", "rev-vdW-DF2 relaxation of a slab in our DFT code (72 atoms): 25 s on 16 vCPUs (AMD EPYC).", "rev-vdW-DF2 single point on a slab in our DFT code, with a search for lower electronic states, 3 runs (72 to 82 atoms): 14 to 272 s each on 16 vCPUs (AMD EPYC).", "r²SCAN+rVV10 single point on a slab in our DFT code, with a search for lower electronic states, 2 runs (72 to 82 atoms): 85 to 108 s each on 16 vCPUs (AMD EPYC).", "optB88-vdW single point on a slab in our DFT code, with a search for lower electronic states, 2 runs (72 to 82 atoms): 27 to 44 s each on 16 vCPUs (AMD EPYC).", "RPBE single point on a slab in our DFT code, with a search for lower electronic states, 2 runs (72 to 82 atoms): 19 to 29 s each on 16 vCPUs (AMD EPYC).", "searches for saddles and their ends with a learned potential, and not DFT (82 atoms): 13 s on one shared H100.", "rev-vdW-DF2 force constants of an adsorbate by finite differences in our DFT code, 2 runs (82 atoms): 418 to 448 s each on 16 vCPUs (AMD EPYC)."]}